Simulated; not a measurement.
{"formula": "AcCoRhO6", "space_group": "P312", "property": "magnetic ground state among collinear orders", "method": {"name": "r²SCAN+U (U = 2.3 eV on Co)", "program": "dft", "known_error": "On oxides and halides with a U in our tests, it told rightly whether a magnet has a net moment or is an antiferromagnet in 158 of 184, missed measured ordered moments by 0.3 μB on average, and gave an order to 10 of 11 that really have none."}, "notes": ["The moments are spins alone, and a site's is that within a sphere whose radius is about 0.4 of its atom's shortest bond. That holds only a third to three quarters of a 4d or 5d ion's spin.", "The values with spin–orbit coupling rest on a further run, with no atom moved and the spins started along c. All the others leave it out.", "The magnetic orders were compared without spin–orbit coupling, which is strong on Rh, and can change which is lowest."], "caution": "Some of these results are doubtful; see the notes after them.", "structure": {"cell": {"a": 5.053, "c": 5.357}, "sites": [["Co", "1a", 0, 0, 0], ["Rh", "1c", "1/3", "2/3", 0], ["Ac", "1f", "2/3", "1/3", 0.5], ["O", "6l", 0.0412, 0.3262, 0.8021]], "relaxed_in": "r²SCAN+U (U = 2.3 eV on Co)", "starting_structure": "a calculated one from the Alexandria database"}, "values": {"magnetic_order": "antiferromagnetic", "kind_of_order_is_decided_in_this_method": true, "net_moment_μB_per_formula_unit": 0.0, "site_moments_μB": {"Co": [0.19, -0.19], "Rh": [1.05, -1.05], "O": [0.2, -0.2]}, "with_spin_orbit": {"sizes_of_spin_moments_μB": {"Co": 0.19, "Rh": 1.04, "O": 0.2}}, "without_it_on_the_same_k_points": {"sizes_of_spin_moments_μB": {"Co": 0.19, "Rh": 1.05, "O": 0.2}}, "list_of_orders": [{"order": "the ground state's order (spins opposed in none of the Rh–Rh pairs at 5.05 Å and all at 5.36 Å)", "energy_meV_per_magnetic_atom": -11.8}, {"order": "parallel spins", "energy_meV_per_magnetic_atom": 0}, {"order": "spins opposed in 2/3 of the Rh–Rh pairs at 5.05 Å and none at 5.36 Å", "energy_meV_per_magnetic_atom": 14.0}, {"order": "spins opposed in 2/3 of the Rh–Rh pairs at 5.05 Å and half at 5.36 Å", "energy_meV_per_magnetic_atom": 14.5}]}, "ground_state": {"method": "r²SCAN+U", "program": "dft", "energy_above_hull_meV_per_atom": 73}, "notes_on_the_results": {"notes": ["By their coarse meshes of k-points, the list's energies can be several meV off.", "Spins are parallel out to 5.05 Å, and opposed in all of the Rh–Rh pairs at 5.36 Å and in all at 7.36 Å. The spins form alternating (001) layers, 5.4 Å apart.", "This is the lowest state found from 15 collinear starts. The list's distances and energies, per Rh, are from rougher runs with fewer k-points, on the structure relaxed from parallel spins. With the full k-points, and relaxed only where that promised a gain, this state lies 11.2 meV per Rh below parallel spins. Relaxing this order promised next to no gain, so its structure is the one to which the parallel start relaxed. The list leaves out further states, from +21 up.", "The crystal has moments on Rh, which has no U, and in our tests on such compounds so narrow a gap in r²SCAN+U was typically a seventh of HSE06's."]}}